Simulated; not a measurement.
{"formula": "LaV3O9", "space_group": "P2_1/m", "property": "point defect", "of": {"defect": "interstitial La"}, "method": {"name": "r²SCAN supercell at one k-point, searched from several starting structures in PBEsol, corrected for its size, and set against HSE06's band edges", "program": "VASP 6.6.1, with our DFT code for the band edges and the permittivity, and pydefect 0.10.1 for the correction", "known_error": "This sort of defect wasn't checked systematically, but donors' levels deeper than 0.1 eV were 0.4 eV from measured ones on average, and anion vacancies' 0.6 eV; formation energies were 0.5 eV off for Schottky and Frenkel pairs, nearly all in halides, and a like calculation of neutral oxygen vacancies was 0.8 eV off."}, "notes": ["Charges from +3 to −1 were calculated, in a supercell of 78 atoms whose images lie 9.5 Å apart. There, at one mean-value k-point, away from Γ, VASP relaxed 14 defect structures with PBEsol, and then, with r²SCAN, the best at each charge that the defect held. A relaxation stops, often at its first step in the second functional, once it is predicted to gain under 4 meV more in the first or 8 meV in the second, and that gain is counted. One that runs out of steps may have up to 50 meV left. The size correction (after Kumagai and Oba) uses a static permittivity of 10 to 20 by axis.", "Where La has a partly filled d or f shell, its levels are less sure, since r²SCAN misplaces such a shell.", "The remaining notes are on the crystal's structure and ground state.", "In our tests on thirteen oxides of pentavalent V, the gap in r²SCAN was from 13% narrower than the measured one to 30% wider, and more often wider."], "caution": "Some of these results are doubtful; see the notes after them.", "values": {"host_band_gap_eV": 4.2, "stable_charges": [3, 2, 1, 0], "further_charges_may_be_stable": true, "transition_levels": [{"charges": "+3/+2", "above_valence_band_eV": 2.68, "below_conduction_band_eV": 1.52}, {"charges": "+2/+1", "above_valence_band_eV": null, "below_conduction_band_eV": null}, {"charges": "+1/0", "above_valence_band_eV": null, "below_conduction_band_eV": null}], "formation_energy_with_fermi_level_at_valence_band_top_eV": {"+3": -3.88, "+2": -1.19, "+1": null, "0": 4.84}, "formation_energy_with_fermi_level_in_mid_gap_eV": 2.43, "growth_for_these_energies": {"favours_the_defect": "most", "chemical_potentials_from_elements_at_0_K_eV": {"La": -8.99}, "in_equilibrium_with": ["the phases into which the crystal would decompose, in its place", "solid LaVO₄ from the Materials Project", "solid V₆O₁₃ from the Materials Project"]}, "opposite_growth": {"chemical_potentials_from_elements_at_0_K_eV": {"La": -9.41}, "in_equilibrium_with": ["the phases into which the crystal would decompose, in its place", "O₂ gas at 1000 K and 1 bar", "solid V₂O₅ from our own calculations"], "adds_to_formation_energy_eV": 0.41}, "unpaired_electrons": {"+3": 0, "+2": 1, "+1": 2, "0": 3}, "capture_of_a_carrier": {"charge_before": 2, "captures": "hole", "zero_phonon_line_eV": 2.68, "relaxation_energy_eV": 0.4, "mean_phonon_energy_meV": 85, "huang_rhys_factor": 4.7, "classical_barrier_to_nonradiative_capture_eV": 3.23, "emission_peak_if_radiative_eV": 2.28, "emission_width_at_300_K_eV": 0.45}}, "structure": {"cell": {"a": 4.974, "b": 9.489, "c": 7.44, "beta": 100.25}, "sites": [["La", "2e", 0.0784, 0.25, 0.0009], ["V", "2e", 0.7358, 0.25, 0.3487], ["V", "4f", 0.4441, 0.5725, 0.3011], ["O", "2e", 0.0654, 0.25, 0.3532], ["O", "2e", 0.6141, 0.25, 0.125], ["O", "2e", 0.7165, 0.25, 0.723], ["O", "4f", 0.2227, 0.0089, 0.1442], ["O", "4f", 0.2817, 0.1096, 0.7815], ["O", "4f", 0.3883, 0.5926, 0.5598]], "relaxed_in": "r²SCAN", "starting_structure": "a calculated one from the Materials Project"}, "ground_state": {"method": "r²SCAN", "program": "our DFT code", "energy_above_hull_meV_per_atom": 14, "magnetic_order": "none"}, "notes_on_the_results": {"notes": ["Aligned by the mean electrostatic potential, HSE06's valence-band top lies 0.69 eV below r²SCAN's, and its conduction-band bottom 0.62 eV above r²SCAN's, whose gap is 2.89 eV with the supercell's settings. Unless it is said below, a deep level stays put while those edges move, so its depth changes by that edge's shift.", "It isn't clear whether one of its orbitals shifts with a band edge from r²SCAN to HSE06, which leaves its level (+2/+1) unsettled.", "At a charge of +3, it has 8 O at 2.40 to 2.61 Å. At a charge of +2, with one unpaired electron and 62% of the atoms' spin on four V, it has 8 O at 2.39 to 2.62 Å. At a charge of +1, with two unpaired electrons and 55% of the atoms' spin on four V, it has 8 O at 2.38 to 2.62 Å. At a charge of 0, with three unpaired electrons and 65% of the atoms' spin on four V, it has 8 O at 2.37 to 2.59 Å.", "These energies put the crystal 14 meV per atom above its competing phases of other formulas, which is within the functional's error, so it is taken as level with them, which narrows the chemical potentials' range or fixes them. From its element at 0 K, whatever else that would form, it costs 8.99 eV less.", "At a charge of +2 the defect can capture a hole from the valence-band top, which frees 2.68 eV. The atoms then move, by 1.1 amu^½ Å in mass-weighted distance, and give 0.40 eV to phonons, so the emission peaks at 2.28 eV. Of that relaxation, 0.29 eV is the correction for the cell's size, mostly for the ions' polarisation beyond it. The motion and its forces are only those within the cell. By the forces that set off that motion, the phonons' mean energy is 85 meV, and so the Huang–Rhys factor is 4.7. That makes the band 0.44 eV wide at half its height in the cold, and 0.45 eV at 300 K. The two states' parabolas cross 3.2 eV up, which is the classical barrier to capture without light. Any error in HSE06's gap passes into these energies. Stiff modes rule the phonons' mean energy, so the Huang–Rhys factor is a lower bound. The hole is taken from its band's edge, though by this method it first traps itself in this crystal, by 0.57 eV, which would lower the zero-phonon line by as much. In our tests in GaN, this method's emission peaks were 0.15 to 0.9 eV too low.", "These numbers aren't settled, and are only for information. With the Fermi level at the valence-band top, the formation energy came out at 1.78 eV at a charge of +1. Counted from the valence-band top, the runs put the level (+2/+1) at 2.97 eV and the level (+1/0) at 3.07 eV.", "With the Fermi level at the valence-band top, the formation energy is 11.71 eV at a charge of −1. By these runs that charge is never stable, and in a larger cell the defect may not keep it.", "O₂ is taken as no richer than at 1000 K and 1 bar, and all else is at 0 K. With the Fermi level less than 1.29 eV above the valence-band top its energy is below zero, so it would form until it had pushed the Fermi level back.", "The size correction reaches 2.4 eV, so the energy at a charge of +3 is less sure. Each charge's spin was chosen in PBEsol, at a k-point that splits degenerate levels, so a higher one may be the true one. Only its likeliest places were calculated, so a lower one may have been missed. Only the nearest neighbours are listed, so longer bonds may be left out. In such a compound of V, HSE06's gap may be too wide as well as too narrow, and the levels' depths err with it. The edges' error also passes into the formation energies of charged states, and of those with a shallow or localised carrier."]}, "run_times": {"this_property": ["Our DFT code, r²SCAN single point (26 atoms, 24 k-points): 10 s on 4 vCPUs (AMD EPYC).", "Our DFT code, HSE06 single point with band energies (26 atoms, 24 k-points, bands at 3 k-points): 2.2 min on 16 vCPUs (AMD EPYC).", "Our DFT code, r²SCAN single point with band energies (26 atoms, 63 k-points, bands at 4 k-points): 9 s on 16 vCPUs (AMD EPYC).", "Our DFT code, r²SCAN DFPT Γ-point phonons, permittivity and Born charges with their ground state (26 atoms, 48 k-points, further k-points of its own for the field's response): 98 s on 16 vCPUs (AMD EPYC).", "pydefect, finite-size charge corrections, 17 runs: 1 to 3 s each on 4 vCPUs (AMD EPYC), summing to 41 s.", "Its runs, timed or not, include those on the perfect crystal, and any on an element, but not those behind its hull of competing phases."]}}